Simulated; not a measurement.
{"formula": "La3Rh2Ga2", "space_group": "Pbcm", "property": "electric field gradients and quadrupole couplings", "method": {"name": "r²SCAN", "program": "dft", "known_error": "In our tests on 74 crystals, 83 quadrupole couplings of various elements lay typically 10% from the measured ones, and within 25% four times in five, though small ones can be far off."}, "notes": ["The gradients are for atoms at rest. Vzz is the tensor's principal value of largest size. A coupling is the size of eQVzz/h, for the isotope's tabulated quadrupole moment Q (Stone, IAEA, INDC(NDS)-0833, 2021). A site's number counts its element's sites in the structure's order."], "caution": "Some of these results are doubtful; see the notes after them.", "values": {"sites": {"La1": {"Vzz_1e21_V_per_m2": 11.1, "asymmetry": 0.28, "isotope": "139La", "quadrupole_coupling_size_MHz": 55.2, "highest_NQR_line_MHz": 11.7}, "La2": {"Vzz_1e21_V_per_m2": 14.3, "asymmetry": 0.64, "isotope": "139La", "quadrupole_coupling_size_MHz": 71.2, "highest_NQR_line_MHz": 14.6}, "Rh": {"Vzz_1e21_V_per_m2": 15.5, "asymmetry": 0.27}, "Ga1": {"Vzz_1e21_V_per_m2": -5.21, "asymmetry": 0.1, "Vzz_axis": "towards a neighbouring Rh", "isotope": "69Ga", "quadrupole_coupling_size_MHz": 21.5, "highest_NQR_line_MHz": 10.8}, "Ga2": {"Vzz_1e21_V_per_m2": 3.0, "asymmetry": 0.74, "Vzz_axis": "at 88° to its shortest bond (to Rh)", "isotope": "69Ga", "quadrupole_coupling_size_MHz": 12.4, "highest_NQR_line_MHz": 6.74}}}, "structure": {"cell": {"a": 5.794, "b": 8.258, "c": 13.76}, "sites": [["La", "4d", 0.1346, 0.2372, 0.25], ["La", "8e", 0.3457, 0.5977, 0.0956], ["Rh", "8e", 0.1409, 0.5303, 0.589], ["Ga", "4c", 0.1273, 0.25, 0], ["Ga", "4d", 0.3578, 0.889, 0.25]], "relaxed_in": "r²SCAN", "starting_structure": "a calculated one from the Materials Project"}, "ground_state": {"method": "r²SCAN", "program": "dft", "energy_above_hull_meV_per_atom": 0, "magnetic_order": "none"}, "notes_on_the_results": {"notes": ["By Löwdin's projections, Ga1's p orbital along the axis of Vzz holds 0.80 electrons, and the two across it 0.75 each on average; Ga2's p orbital along the axis of Vzz holds 0.76 electrons, and the two across it 0.82 each on average. These counts move charge from anions to cations, so they compare only between sites with like neighbours, and to about 0.03 electron. In our tests an imbalance of under 0.2 electron followed the gradient poorly.", "At La1, La2 and Rh, a coarser mesh of k-points may change the gradient by up to a quarter, or by 0.04 × 10²¹ V/m² where it is small."]}, "run_times": {"this_property": ["r²SCAN single point with electric field gradients, 2 runs (28 atoms): 49 s (105 k-points) and 58 s (150 k-points) on 16 vCPUs (Intel Xeon).", "r²SCAN single point (28 atoms, 140 k-points): 1.7 min on 16 vCPUs (Intel Xeon).", "Together these used 56 vCPU-minutes."]}}